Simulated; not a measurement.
{"formula": "Sc5Al", "space_group": "Cmmm", "property": "relaxed structure and formation energy", "method": {"name": "r²SCAN", "program": "dft", "known_error": "On alloys and other crystals with few anions or none in our tests, it missed measured formation enthalpies by 0.05 eV per atom and volumes by 1.5% on average. Its competing phases and elements may have used any of our builds. Put on one zero, their energies agreed within 0.13 meV per atom in nine of ten, but about one magnetic run in fifty ended in another state."}, "notes": ["A learned potential took the relaxation's first steps, and DFT finished it. No distortion of lower symmetry was looked for, except any that an order of spins or orbitals brings, so the crystal may be unstable against one.", "The hull is built from a list of measured and predicted phases of these elements, in the same method. Most of those were relaxed by a learned potential and then loosely by DFT, which in a few left the potential's cell as it was.", "In our tests the cohesive energies of 22 transition metals missed by 0.4 eV per atom on average, and a compound carries its elements' errors in proportion.", "The states at the Fermi level are averaged over about 0.1 eV.", "A label such as Sc1 counts that element's sites, in the structure's order.", "The formation energy is relative to hcp Sc (ferromagnetic in r²SCAN, unlike the real metal; the moments lower that metal by about 40 meV per Sc atom) and fcc Al.", "Our list of phases has no other structure of this formula, so none was compared."], "caution": "Some of these results are doubtful; see the notes after them.", "structure": {"cell": {"a": 4.49, "b": 13.814, "c": 4.45}, "sites": [["Sc", "2a", 0, 0, 0], ["Sc", "4i", 0, 0.3353, 0], ["Sc", "4j", 0, 0.1583, 0.5], ["Al", "2c", 0.5, 0, 0.5]], "relaxed_in": "r²SCAN", "before_relaxation": {"source": "a calculated one from the Alexandria database", "space_group": "Cmmm", "cell": {"a": 4.451, "b": 13.698, "c": 4.452}, "sites": [["Sc", "2a", 0, 0, 0], ["Sc", "4i", 0, 0.3332, 0], ["Sc", "4j", 0, 0.1594, 0.5], ["Al", "2c", 0.5, 0, 0.5]]}}, "values": {"formation_energy_eV_per_atom": -0.141, "energy_above_hull_meV_per_atom": 56, "cohesive_energy_eV_per_atom": 4.1, "band_gap_eV": 0.0, "states_at_fermi_level_per_eV_per_atom": 0.54, "unenhanced_sommerfeld_coefficient_mJ_per_K2_per_mol_of_atoms": 1.28, "density_g_per_cm3": 3.03, "volume_Å3_per_atom": 23.0, "magnetic_order": "antiferromagnetic", "kind_of_order_is_decided_in_this_method": true, "net_moment_μB_per_formula_unit": 0.0, "dimensions_of_bonding": 3, "is_polar": false, "nearest_neighbours_Å": {"Sc–Sc": 3.12, "Sc–Al": 3.13}, "neighbours": {"Sc1": "8 Sc (4 at 3.12 and 4 at 3.20 Å) and 4 Al at 3.16 Å [cuboctahedron]", "Sc2": "10 Sc at 3.16 to 3.31 Å and 2 Al at 3.18 Å [cuboctahedron]", "Sc3": "10 Sc at 3.12 to 3.39 Å and 2 Al at 3.13 Å [cuboctahedron]", "Al": "12 Sc (4 at 3.13, 4 at 3.16 and 4 at 3.18 Å) [cuboctahedron]"}, "lowest_mixture_of_other_formulas": [{"formula": "Sc3Al", "space_group": "P6_3/mmc", "share_of_atoms": 0.667, "formation_energy_eV_per_atom": -0.295, "structure_is_from": "the Materials Project"}, {"formula": "Sc", "share_of_atoms": 0.333}], "energy_above_that_mixture_meV_per_atom": 56}, "notes_on_the_results": {"notes": ["The relaxed crystal is itself among the listed phases, one from Alexandria.", "DFT often gives a metal weak moments that the real one lacks, so this one's may not be real.", "In its magnetic order, a distortion shifts atoms by up to 0.03 Å, which is averaged out in the structure that is given."]}, "run_times": {"relaxation_and_ground_state": ["The learned potential PET-MAD, first guess at the structure, which DFT may not use (6 atoms): 15 s on 4 vCPUs (AMD EPYC).", "r²SCAN single point, 26 runs: from 6 s (6 atoms, 240 k-points, light settings) to 53 s (12 atoms, 120 k-points, spin-polarised, light settings) on 4 vCPUs, summing to 8.8 min.", "r²SCAN single point, 11 runs (12 atoms, spin-polarised): from 6 s (135 k-points, light settings) to 43 s (144 k-points, light settings) on 16 vCPUs (AMD EPYC), summing to 2.8 min.", "r²SCAN relaxation, 4 runs (spin-polarised): from 13 s (12 atoms, 144 k-points, 4 steps) to 60 s (12 atoms, 144 k-points, 5 steps) on 16 vCPUs (AMD EPYC), summing to 1.9 min.", "r²SCAN relaxation (12 atoms, 324 k-points, spin-polarised, 2 steps): 3.5 min on 4 vCPUs (AMD EPYC 7R43).", "r²SCAN single point, 2 runs (12 atoms, spin-polarised, light settings): 35 s (120 k-points) and 94 s (144 k-points) on 16 vCPUs (AMD EPYC).", "r²SCAN single point with band energies (12 atoms, 324 k-points, bands at 166 k-points, spin-polarised): 55 s on 16 vCPUs (AMD EPYC).", "Together these used 2.9 vCPU-hours."]}}